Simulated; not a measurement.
{"step": "Si3H8* + F* → SiH3SiH2SiH2* + HF*", "face": "Mo₃Si(110)", "about": "Part of a network of reactions for the thermal atomic layer deposition of Mo3Si on itself. The slab was cut from the crystal at rev-vdW-DF2's lattice (a = 4.891 Å), and is 6.7 Å thick, with its lowest 44% of atoms held and Si outermost. In rev-vdW-DF2 it had the lowest surface energy of 15 endings of 5 low-index faces that aren't polar, each in its smallest cell, at chemical potentials midway between those of the film's equilibria with its two neighbouring solids. In rev-vdW-DF2's tests of this slab with Cl, CO and an adatom, a finer k-mesh than the energies' moved an energy of adsorption by up to 0.008 eV (0.5%), a wider cell (where the site was the same) by 0.005 eV (0.3%), and more held layers by 0.05 eV (3.1%), where the percentages are of those energies' mean size.", "method": "Plane-wave PAW DFT in our DFT code. rev-vdW-DF2 made the structures and vibrations, from starts that learned potentials proposed, and r²SCAN+rVV10, optB88-vdW and RPBE are single points on those structures. optB88-vdW is close kin to rev-vdW-DF2, so their agreement shows little, and RPBE has no dispersion, so it binds large fragments too weakly. A star marks what is adsorbed. Each fragment is alone in its cell on a clean face, where a film that grows is crowded and rough. Energies are electronic, with no zero-point energy unless they say so. The slab is Mo48Si24, with its lowest 32 atoms held, in a cell of 1.35 nm² by 25 Å, with a dipole correction. Its k-mesh is 2×2 shifted for structures and 3×3 shifted for energies, which are extrapolated from a Gaussian smearing of 0.2 eV. Each energy had a search for lower electronic states. rev-vdW-DF2's also tested for a magnet, and the other methods have spin only where it found one. Wavenumbers are with the slab held still, so by the reduced mass the stretch of a bond to one of its atoms is too low, by up to about half where that atom is much the lighter. Reactants and products are each at their lowest found, and apart, from runs that aren't among those timed here. For a metal complex that any cycle doses, a whole silane, H2, O2, O3 and N2O, that is only among the forms in which it lands from the gas. Atoms count as bonded within 1.22 times the sum of their covalent radii plus 0.1 Å, and hollows of different stacking aren't told apart.", "search": "The learned potential PET-MAD began 18 scans and 40 guesses with the bonds half made, and refined the lowest, which it also tried at 24 other places. Another learned potential climbed from 32 copies of the lowest tops. DFT tried 2 of the lowest paths, and a lower one may exist. Moves between sites and conformers are taken to be faster than the step. One calculator jumped between all these structures, which is the likely cause of any warning on its trajectory's energy.", "known_errors": ["Against 15 barriers of small molecules on Ru, Rh, Ir and NiAl, derived from measurements (three are those of functionals that match molecular beams, one of them RPBE), the mean absolute error was 0.41 eV (46% of the mean size) in rev-vdW-DF2, 0.50 (55%) in r²SCAN+rVV10, 0.35 (39%) in optB88-vdW and 0.16 (18%) in RPBE. On average rev-vdW-DF2 put the 7 from the gas 0.56 eV (77%) too low, the 5 splittings on the surface 0.29 eV (31%) too low and the 3 recombinations 0.28 eV (22%) too high. In rev-vdW-DF2, 29 differences between them of over 0.2 eV (0.87 on average) were 58% off, and 86% had the right sign. So rev-vdW-DF2 missed our pass mark (0.2 eV and 25%, with differences under 50% off and 85% right in sign). RPBE met it. Trends between faces are barely tested. No measured case had a halogen, a precursor or a large ligand, or was on Mo or a silicide.", "A random 162 steps were searched again on PET-MAD alone, about three times as hard and from another seed. In rev-vdW-DF2 its top was over 0.1 eV lower (about 14% of a typical barrier) in 24, and that much higher in 11. Only 10 of the lower ones were converged saddles that lead to the products, and those were at most 0.5 eV lower.", "As a test of the program alone, VASP made r²SCAN+rVV10 single points on the same structures for 1099 steps of smaller fragments without spin. Its barriers differed from our DFT code's by a mean 0.004 eV (0.6% of their mean size), and by at most 0.03."], "outcome": "The top is a saddle that was converged on DFT's forces, with a negative curvature along its mode. DFT relaxations from its two sides gave the structures before and after it. Those could stop at 0.05 eV/Å, so either may be a shelf and no true minimum.", "top_above_the_reactants_eV": {"rev-vdW-DF2": 1.6, "r²SCAN+rVV10": 1.76, "optB88-vdW": 1.65, "RPBE": 1.64, "range": "0.16 eV, 10% of their mean size (0.16 eV without RPBE)"}, "reaction_energy_eV": {"rev-vdW-DF2": 0.98, "r²SCAN+rVV10": 0.94, "optB88-vdW": 1.1, "RPBE": 0.88, "range": "0.22 eV, 23% of their mean size (0.16 eV without RPBE)", "signs": "agree"}, "rates": {"about": "By transition-state theory, at kT/h over the highest in free energy of the top and the two sides, with no tunnelling, diffusion or count of equivalent paths. Where two fragments meet, a constant is per site, and is to be multiplied by both coverages. The adsorbate's atoms vibrate harmonically on a rigid slab, with imaginary modes and those under 50 cm⁻¹ raised to that, which understates the entropy of what is loosely bound.", "°C": [200, 300, 400], "forward": {"rev-vdW-DF2_zero_point_change_to_the_top_eV": -0.09, "rev-vdW-DF2_prefactor_over_the_top_at_300_°C_per_s": "1.1e+13", "log10_rate_constant_per_s": {"rev-vdW-DF2": [-3.2, -0.3, 1.7], "r²SCAN+rVV10": [-4.8, -1.6, 0.6], "optB88-vdW": [-3.7, -0.7, 1.4], "RPBE": [-3.6, -0.6, 1.5], "range": [1.6, 1.3, 1.1], "range_without_RPBE": [1.6, 1.3, 1.1]}}, "backward": {"rev-vdW-DF2_zero_point_change_to_the_top_eV": -0.12, "rev-vdW-DF2_prefactor_over_the_top_at_300_°C_per_s": "3.7e+11", "log10_rate_constant_per_s": {"rev-vdW-DF2": [6.3, 7.2, 7.8], "r²SCAN+rVV10": [4.2, 5.4, 6.3], "optB88-vdW": [7.0, 7.8, 8.3], "RPBE": [4.8, 5.9, 6.7], "range": [2.8, 2.4, 2.0], "range_without_RPBE": [2.8, 2.4, 2.0]}}}, "in_rev-vdW-DF2": {"apart": {"Si3H8*": "Si to 1 Mo; H to 1 Mo (×3); Si to 2 Mo and 2 Si", "F*": "F to 1 Si", "HF*": "no bond to the slab", "SiH3SiH2SiH2*": "Si to 2 Mo and 1 Si; H to 1 Mo (×2); Si to 2 Mo and 2 Si"}, "along_the_path": {"before": {"eV_against_the_top_on_the_structures_mesh": -1.6, "parting_Si8–H10_Å": 1.72, "forming_H10–F12_Å": 2.68, "bonded": "Si to 1 Mo; H to 1 Mo (×3); Si to 2 Mo and 2 Si; F to 1 Si"}, "top": {"eV_against_the_top_on_the_structures_mesh": 0.0, "parting_Si8–H10_Å": 2.17, "forming_H10–F12_Å": 1.16, "bonded": "Si to 1 Mo; H to 1 Mo (×2); Si to 2 Mo and 2 Si; F to 1 Si"}, "after": {"eV_against_the_top_on_the_structures_mesh": -0.38, "parting_Si8–H10_Å": 3.0, "forming_H10–F12_Å": 0.95, "bonded": "Si to 1 Mo; H to 1 Mo (×2); Si to 2 Mo and 2 Si"}}, "at_the_top": {"bonds_to_the_slab_Å": {"Si1–Mo(s)": [2.85], "H2–Mo(s)": [1.81], "Si8–Mo(s)": [2.58, 2.76], "Si8–Si(s)": [2.75, 2.79], "H11–Mo(s)": [1.83], "F12–Si(s)": [2.05]}, "own_bonds_Å": {"Si1–H2": 1.63, "Si1–H3": 1.5, "Si1–H4": 1.5, "Si1–Si5": 2.35, "Si5–H6": 1.5, "Si5–H7": 1.5, "Si5–Si8": 2.38, "Si8–H9": 1.52, "Si8–H11": 1.72, "H10–F12": 1.16}, "bader_charge_e": -0.76, "bader_charges_e": {"Si1": 1.71, "Si5": 1.31, "Si8": 0.89, "F12": -0.75}, "work_function_eV": {"clean": 4.7, "with_it": 4.83}, "d_band_centre_of_the_bonded_atoms_when_clean_eV": -0.28, "largest_move_of_a_slab_atom_Å": 0.17, "wavenumbers_cm-1": "801i 64 73 85 115 132 149 193 212 253 351 384 422 429 435 467 532 575 602 628 651 670 713 777 881 888 950 1119 1197 1480 1653 1993 2064 2103 2109 2124", "structure_Å": "Si1 0.00 0.00 2.26; H2 0.48 1.23 1.30; H3 -0.73 0.94 3.18; H4 -0.94 -1.11 1.92; Si5 2.02 -0.76 3.20; H6 2.28 -0.10 4.52; H7 1.92 -2.24 3.43; Si8 3.80 -0.27 1.70; H9 5.00 -0.05 2.59; H10 3.00 1.75 1.52; H11 4.35 -1.87 1.40; F12 2.50 2.70 1.95; Mo(s) 0.29 0.81 -0.45; Mo(s) 4.25 -1.97 -0.42; Mo(s) 3.48 1.00 -0.52; Si(s) 1.82 -1.17 -0.04; Si(s) 5.88 0.15 -0.05; Si(s) 1.82 2.95 0.03"}}, "run_times": ["a search for a fragment's poses with the learned potential PET-MAD (83 atoms): 602 s on 16 vCPUs (AMD EPYC).", "a search for a step's saddles with the learned potential PET-MAD (84 atoms): 1,241 s on 16 vCPUs (AMD EPYC).", "rev-vdW-DF2 search for a saddle and its ends in our DFT code, with the learned potential PET-MAD choosing the steps (84 atoms): 605 s on 16 vCPUs (AMD EPYC).", "rev-vdW-DF2 relaxation of a slab in our DFT code (72 atoms): 31 s on 16 vCPUs (AMD EPYC).", "rev-vdW-DF2 single point on a slab in our DFT code, with a search for lower electronic states, 3 runs (72 to 84 atoms): 15 to 252 s each on 16 vCPUs (AMD EPYC).", "r²SCAN+rVV10 single point on a slab in our DFT code, with a search for lower electronic states, 2 runs (72 to 84 atoms): 108 to 130 s each on 16 vCPUs (AMD EPYC).", "optB88-vdW single point on a slab in our DFT code, with a search for lower electronic states, 2 runs (72 to 84 atoms): 43 to 44 s each on 16 vCPUs (AMD EPYC).", "RPBE single point on a slab in our DFT code, with a search for lower electronic states, 2 runs (72 to 84 atoms): 35 to 43 s each on 16 vCPUs (AMD EPYC).", "searches for saddles and their ends with a learned potential, and not DFT (84 atoms): 23 s on one shared H100.", "rev-vdW-DF2 force constants of an adsorbate by finite differences in our DFT code, 2 runs (84 atoms): 397 to 415 s each on 16 vCPUs (AMD EPYC)."]}